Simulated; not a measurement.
{"formula": "Rb2Mn3S4", "space_group": "Ibam", "property": "lattice thermal conductivity", "of": {"temperature_K": 300}, "method": {"name": "the phonons' Boltzmann equation with three-phonon, four-phonon and isotope scattering but none by spins, and wave-like tunnelling between branches, on forces from r²SCAN+rVV10", "program": "The DFT code, phono3py 4.13 and FourPhonon 1.3, with our own scripts for the force constants", "known_error": "In our test of r²SCAN near 300 K on 44 crystals that are bonded in three dimensions, it lay typically 13% above single crystals' measured values and 50% above polycrystals', and one in ten was off by a factor of 2. None of those was a metal or a magnet, or held hydrogen."}, "notes": ["The crystal is taken as perfectly ordered, and any mixing of its elements on one kind of site, as in a solid solution, would usually lower the conductivity, and greatly if their masses differ widely.", "The conductivity is a mean over directions, for the perfect lattice as it is at 0 K, whether or not that survives to this temperature.", "The force constants were fitted to the forces in 78 randomly displaced supercells, with Born charges found by perturbation theory with PBEsol+U, on the crystal as relaxed in that, with a U of 3.9 eV on Mn.", "The forces are those of the antiferromagnetic state that was calculated, at 0 K. Heat that the spins carry is left out, and so is their scattering of phonons. That scattering would lower the lattice's part, above all where the spins are disordered. In our test at 300 K, MnF₂, MnO and MnTe, and NiO and Fe₂O₃ with a U, came out at 0.7 to 1.4 times their measured conductivities, but Cr₂O₃ at 3.4 times.", "The strongest bonds set the cubic forces' share, which says little of a loosely held atom.", "The carriers' medians are weighted by the heat that each mode carries, and that of the free path needn't be the product of the other two. These medians follow whichever modes still carry the heat, so more scattering can raise them.", "Branches are counted from the lowest at each wavevector.", "The phonons' mesh has 450 wavevectors, and a listed mode's share of the heat is that of all its equivalent wavevectors together. The modes nearest Γ also stand for the longer waves that the mesh misses, so their shares, and those of the lowest frequencies, depend on the mesh.", "Tunnelling between branches is in the conductivity, and is left out of the shares of the heat and of the medians.", "An element's sites are numbered in the order in which the structure lists them.", "The heat capacity and the diffusivity too are the vibrations' alone.", "Wavevectors q are in the reciprocal axes of the conventional cell.", "The remaining notes are on the crystal's structure and ground state.", "Without a U, the gap in r²SCAN+rVV10 of a compound with moments on an open d shell can be several times too narrow.", "r²SCAN+rVV10 can choose the wrong magnetic order, or give one to a crystal that really has none."], "caution": "The crystal's structure or ground state is in some doubt; see the notes after the results.", "values": {"conductivity_W_per_m_K": 1.9, "conductivity_by_axis_W_per_m_K": {"a": 2.2, "b": 1.9, "c": 1.5}, "isotopically_pure_conductivity_W_per_m_K": 1.9, "conductivity_in_100_nm_grains_W_per_m_K": 1.5, "conductivity_by_axis_within_one_100_nm_grain_W_per_m_K": {"a": 1.8, "b": 1.5, "c": 1.1}, "frequency_below_which_heat_is_carried_in_100_nm_grains_cm-1": {"50%": 53, "90%": 137}, "percent_of_heat_by_the_lowest_three_branches_in_100_nm_grains": 52, "lattice_thermal_diffusivity_mm2_per_s": 1.2, "isochoric_heat_capacity_MJ_per_m3_K": 1.6, "heat_carriers": {"median_free_path_nm": 17, "median_speed_km_per_s": 2.0, "median_lifetime_ps": 8.1, "percent_of_heat_capacity_that_carries_half_the_heat": 1.4}, "frequency_below_which_heat_is_carried_cm-1": {"50%": 45, "90%": 126}, "percent_of_heat_by_frequency_cm-1": {"0 to 20": 15, "20 to 40": 27, "40 to 60": 25, "60 to 80": 10, "80 to 100": 6, "100 to 120": 6, "120 to 140": 3, "140 to 160": 3, "over 160": 5}, "percent_of_heat_by_branch": {"1": 16, "2": 21, "3": 23, "4": 4, "5": 4, "6": 2, "7 to 54": 28}, "modes_that_carry_the_most_heat": [{"branch": 3, "at": "q = (0, 0, 1/5)", "equivalent_wavevectors": 2, "frequency_cm-1": 19, "speed_km_per_s": 3.8, "lifetime_ps": 67, "percent_of_heat": 3.5}, {"branch": 3, "at": "q = (1/9, 1/5, 0)", "equivalent_wavevectors": 4, "frequency_cm-1": 36, "speed_km_per_s": 3.9, "lifetime_ps": 25, "percent_of_heat": 3.2}, {"branch": 3, "at": "q = (0, 1/5, 0)", "equivalent_wavevectors": 2, "frequency_cm-1": 24, "speed_km_per_s": 4.0, "lifetime_ps": 30, "percent_of_heat": 2.2}, {"branch": 1, "at": "q = (0, 1/5, 1/5)", "equivalent_wavevectors": 4, "frequency_cm-1": 17, "speed_km_per_s": 2.1, "lifetime_ps": 62, "percent_of_heat": 2.1}, {"branch": 3, "at": "q = (1/9, 1/5, 1/5)", "equivalent_wavevectors": 8, "frequency_cm-1": 40, "speed_km_per_s": 3.8, "lifetime_ps": 10, "percent_of_heat": 2.1}, {"branch": 2, "at": "q = (0, 1/5, 0)", "equivalent_wavevectors": 2, "frequency_cm-1": 15, "speed_km_per_s": 2.4, "lifetime_ps": 71, "percent_of_heat": 2.0}, {"branch": 3, "at": "q = (1/9, 0, 0)", "equivalent_wavevectors": 2, "frequency_cm-1": 26, "speed_km_per_s": 3.9, "lifetime_ps": 24, "percent_of_heat": 2.0}, {"branch": 2, "at": "q = (1/9, 0, 0)", "equivalent_wavevectors": 2, "frequency_cm-1": 16, "speed_km_per_s": 2.5, "lifetime_ps": 56, "percent_of_heat": 1.8}], "heat_capacity_weighted_anharmonic_linewidth_percent_of_frequency": 1.6, "cubic_forces_at_classical_thermal_displacements_percent_of_harmonic": 22, "four_phonon_percent_of_heat_carrying_phonons_scattering": 14, "tunnelling_percent_of_conductivity": 8}, "structure": {"cell": {"a": 5.724, "b": 11.17, "c": 13.526}, "sites": [["Rb", "8j", 0.2331, 0.3797, 0], ["Mn", "4a", 0, 0, 0.25], ["Mn", "8g", 0, 0.2626, 0.25], ["S", "16k", 0.2268, 0.1325, 0.1485]], "relaxed_in": "r²SCAN+rVV10", "starting_structure": "a calculated one from the Materials Project"}, "ground_state": {"method": "r²SCAN+rVV10", "program": "dft", "energy_above_hull_meV_per_atom": 0, "magnetic_order": "antiferromagnetic"}, "notes_on_the_results": {"notes": ["The conductivity would be 18% higher without four-phonon scattering, and 1% lower in the relaxation-time approximation.", "Our own correction for the longest sound waves, which phono3py's mesh samples poorly, gives 10% of the conductivity.", "The grains' walls are taken to scatter every phonon. The conductivity in grains includes 0.15 W/(m K) of tunnelling, which was calculated again with the walls' scattering added to the modes' widths. The values by axis within one grain include tunnelling.", "Tunnelling isn't calculated again for the mean values without four-phonon scattering and with one isotope of each element, but is held at 0.15 W/(m K).", "By the fitted force constants, the lowest optical mode at Γ is 62 cm⁻¹, with 63% of its kinetic energy on Rb, 24% on Mn (18% on Mn2) and 13% on S; and the lowest mode of the waves that double the cell, at q = (0, 1/2, 1/2), is 39 cm⁻¹, with 46% of its kinetic energy on Rb, 28% on Mn (20% on Mn2) and 26% on S. Under 40 cm⁻¹ the fit can be off by tens of cm⁻¹, and can hide a weak instability. A mode can be low because its atoms are heavy, so these shares needn't show which atom is held most loosely.", "A separate calculation of its harmonic spectrum, by frozen waves, found no imaginary mode at its own wavevectors.", "The remaining notes are on the crystal's structure and ground state.", "Only estimates put some other structures of this formula higher, so one may still be lower. They rest partly on a stored DFT result in the DFT code's r²SCAN, shifted by a fit to the scale of the DFT code's r²SCAN+rVV10, and partly on a structure that a learned potential relaxed, and DFT didn't."]}, "run_times": {"this_property": ["Drawing of randomly displaced supercells: 2 s on 4 vCPUs (AMD EPYC).", "r²SCAN+rVV10 single point, 82 runs (spin-polarised): from 14 s (54 atoms, 4 k-points) to 79 s (90 atoms, 9 k-points) on 16 vCPUs, summing to 45 min.", "PBEsol+U single point (18 atoms, 24 k-points, spin-polarised): 20 s on 4 vCPUs (AMD EPYC).", "PBEsol+U single point (18 atoms, 135 k-points, spin-polarised): 20 s on 16 vCPUs (AMD EPYC).", "PBEsol+U relaxation (18 atoms, 24 k-points, spin-polarised, 5 steps): 14 s on 16 vCPUs (AMD EPYC).", "PBEsol+U single point with band energies, 2 runs (18 atoms, 135 k-points, spin-polarised): 31 s (bands at 19 k-points) and 48 s (bands at 59 k-points) on 16 vCPUs (AMD EPYC).", "PBEsol+U DFPT permittivity and Born charges with their ground state (18 atoms, 45 k-points, further k-points of its own for the field's response, spin-polarised): 63 s on 16 vCPUs (AMD EPYC).", "phono3py and FourPhonon, phonon Boltzmann transport with three-phonon scattering and randomly sampled four-phonon processes, after a fit of force constants to given forces (18 atoms, 450 three-phonon q-points): 4.6 min on 16 vCPUs (AMD EPYC).", "Together these used 14 vCPU-hours."]}}